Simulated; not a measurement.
{"formula": "Zr(O2)(SO4)", "space_group": "Pnma", "property": "effective masses", "method": {"name": "r²SCAN without spin–orbit coupling or phonons, as the bare bands' conductivity masses, averaged over each edge's carriers at 300 K", "program": "The DFT code and BoltzTraP2 26.3.1", "known_error": "We have no test on bands as narrow as its holes', whose masses depend strongly on the functional, and whose real carriers often hop as small polarons, while in our tests the electrons' masses of 12 semiconductors were 8% off HSE06's."}, "notes": ["A carrier's mass is the harmonic mean over directions.", "The distance to the next band is the least at one k-point, among the states within 0.1 eV of the edge.", "Values are capped at 50 mₑ. A heavier mass is only rough, and the interpolation's noise can make it far too light.", "Coordinates of k are in the reciprocal axes of the conventional cell.", "The remaining notes are on the crystal's structure and ground state.", "The gap in r²SCAN is typically 20 to 30% too narrow, by our tests."], "values": {"electron_mass_mₑ": 1.6, "electron_masses_by_direction_mₑ": {"along b": 0.61, "along c": 5.9, "along a": "over 50"}, "electron_density_of_states_mass_mₑ": 5.1, "effective_density_of_conduction_states_at_300_K_per_cm3": 2.9e+20, "conduction_bottom_at": "zone-boundary point k = (0, 0, 0.5)", "distance_to_the_next_conduction_band_eV": 0.0, "hole_mass_mₑ": 3.1, "hole_masses_by_direction_mₑ": {"along b": 1.0, "along c": "over 50", "along a": "over 50"}, "hole_density_of_states_mass_mₑ": 12, "effective_density_of_valence_states_at_300_K_per_cm3": 1e+21, "valence_top_at": "zone-boundary point k = (0.5, 0, 0.5)", "distance_to_the_next_valence_band_eV": 0.0}, "structure": {"cell": {"a": 11.405, "b": 5.681, "c": 6.858}, "sites": [["Zr", "4c", 0.0705, 0.25, 0.1661], ["S", "4c", 0.3557, 0.25, 0.9544], ["O", "4c", 0.2525, 0.25, 0.0811], ["O", "4c", 0.4622, 0.25, 0.0749], ["O", "8d", 0.053, 0.0005, 0.9356], ["O", "8d", 0.1469, 0.5387, 0.331]], "relaxed_in": "r²SCAN", "starting_structure": "a calculated one from the Alexandria database"}, "ground_state": {"method": "r²SCAN", "program": "dft", "energy_above_hull_meV_per_atom": 91, "magnetic_order": "none"}, "notes_on_the_results": {"notes": ["Electrons, whose edge lies at the zone-boundary point k = (0, 0, 0.5): 0.61 mₑ along b, 5.86 along c and 76 along a, with a harmonic mean of 1.64. Their density-of-states mass, with all bands and valleys, is 5.06 mₑ. Two bands meet at the edge, to within 5 meV.", "The valence band comes within 0.02 eV of its top at the zone-boundary point k = (0, 0, 0.5) too.", "Holes, whose edge lies at the zone-boundary point k = (0.5, 0, 0.5): 1.03 mₑ along b, 540 along c and 2400 along a, with a harmonic mean of 3.10. Their band comes within 0.02 eV of that edge at the zone-boundary point k = (0, 0, 0.5), where the gap counts as direct. Their density-of-states mass, with all bands and valleys, is 11.9 mₑ. Two bands meet at the edge, to within 5 meV."]}, "run_times": {"this_property": ["r²SCAN single point with band energies, 5 runs (32 atoms, 24 k-points): from 10 s (bands at 30 k-points) to 37 s (bands at 320 k-points) on 16 vCPUs (AMD EPYC), summing to 2.1 min.", "r²SCAN single point with band energies (32 atoms, 24 k-points, bands at 2 k-points): 15 s on 4 vCPUs (AMD EPYC).", "BoltzTraP2, band interpolation and Boltzmann transport (32 atoms, 4 bands, 317 irreducible k-points): 3 s on 4 vCPUs (Intel Xeon).", "Together these used 35 vCPU-minutes."]}}